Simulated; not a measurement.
{"formula": "EuCr2As2", "space_group": "I4/mmm", "property": "Mössbauer parameters", "of": {"nucleus": "151Eu"}, "method": {"name": "r²SCAN", "program": "dft", "known_error": "In our tests its isomer shifts missed 26 measured ones by 1.3 mm/s on average, of a range of 14."}, "notes": ["The parameters are for atoms at rest. Velocities are for the γ ray of 21.54 keV. The coupling is eQVzz, for the ground level's tabulated quadrupole moment Q of +903 mb (Stone, IAEA, INDC(NDS)-0833, 2021).", "The isomer shift is against EuF₃, from the density at the nucleus by a straight line that is fitted to the measured shifts of 26 sites. It spreads the shifts of Eu(II) about half as widely again as they are measured. For Eu(III) it has held only in oxides and a fluoride. Beside Cl and Br, r²SCAN left that ion partly divalent, and its shift 4 mm/s too low. We haven't compared this nucleus's calculated couplings with measured ones.", "Spin–orbit coupling is left out, which can move the gradients at and beside Eu. In our tests it moved some heavy elements' by next to nothing, and Bi's in Bi₂Se₃ by over half.", "The gradients are those of the magnetic state, whose order, uneven filling of the orbitals or slight distortion can give a site a gradient or an asymmetry that the structure's symmetry forbids.", "In a metal, Eu that is really trivalent or of intermediate valence can come out too nearly divalent, with a shift that is several mm/s too low.", "The remaining notes are on the crystal's structure and ground state.", "r²SCAN puts Eu's filled 4f levels too high, which narrows the gap of a compound of divalent Eu or closes it, and its volume can be 5% too small.", "r²SCAN can give a metal moments that are too large, or that the real one lacks, and can choose the wrong order.", "r²SCAN's large moments on Cr made several metals' volumes over 5% too large in our tests."], "caution": "The crystal's structure or ground state is in some doubt; see the notes after the results.", "values": {"sites": {"Eu": {"isomer_shift_mm_per_s": -10.7, "quadrupole_coupling_mm_per_s": -3.61, "Vzz_1e21_V_per_m2": -2.87, "asymmetry": 0.2, "Vzz_axis": "along c"}}}, "structure": {"cell": {"a": 4.045, "c": 12.203}, "sites": [["Eu", "2a", 0, 0, 0], ["Cr", "4d", 0, 0.5, 0.25], ["As", "4e", 0, 0, 0.3728]], "relaxed_in": "r²SCAN", "starting_structure": "a calculated one from the Materials Project"}, "ground_state": {"method": "r²SCAN", "program": "dft", "energy_above_hull_meV_per_atom": 0, "magnetic_order": "antiferromagnetic"}, "notes_on_the_results": {"notes": ["No hyperfine field is given, since in our tests at Eu and Gd its contact part was 3 to 8 times the whole measured field.", "The remaining notes are on the crystal's structure and ground state.", "In its magnetic order, a distortion shifts atoms by up to 0.01 Å, which is averaged out in the structure that is given."]}, "run_times": {"this_property": ["r²SCAN single point with electric field gradients, 2 runs (10 atoms, spin-polarised): 52 s (968 k-points) and 63 s (1,950 k-points) on 16 vCPUs (AMD EPYC)."]}}